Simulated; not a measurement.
{"formula": "YZrSn", "space_group": "P4/nmm", "property": "magnetic ordering temperature, exchange couplings and magnons", "method": {"name": "r²SCAN linear response, with a classical Monte Carlo", "program": "The DFT code and UppASD 6.0.2"}, "notes": ["The spins are turned slightly, with all the electrons free to relax, and the energy is mapped on E = −Σ J e·e over pairs of unit vectors, so a positive J favours parallel spins.", "The model leaves out anisotropy, which can hold a collinear order against a small gain.", "The Curie–Weiss temperature is much rougher than an ordering temperature, and can have the wrong sign where couplings compete.", "A coupling's neighbours are the number of such pairs that an atom of its first site has, on average.", "The values leave out spin–orbit coupling."], "caution": "Some of these results are doubtful; see the notes after them.", "structure": {"origin_choice": 2, "cell": {"a": 4.377, "c": 8.235}, "sites": [["Y", "2c", 0.25, 0.25, 0.3399], ["Zr", "2a", 0.75, 0.25, 0], ["Sn", "2c", 0.25, 0.25, 0.7337]], "relaxed_in": "r²SCAN", "starting_structure": "a calculated one from the Alexandria database"}, "values": {"curie_temperature_K": null, "mean_field_temperature_K": null, "curie_weiss_temperature_K": 3.9, "model_keeps_the_order": false, "magnon_bandwidth_meV": null, "mean_spins_with_what_they_induce_μB": {"Zr": 0.14}, "chief_couplings": [{"pair": "Zr–Zr", "distance_Å": 3.1, "neighbours": 4, "J_meV": 0.43}, {"pair": "Zr–Zr", "distance_Å": 4.38, "neighbours": 4, "J_meV": 0.05}, {"pair": "Zr–Zr", "distance_Å": 6.19, "neighbours": 4, "J_meV": -0.8}, {"pair": "Zr–Zr", "distance_Å": 6.92, "neighbours": 8, "J_meV": 0.35}, {"pair": "Zr–Zr", "distance_Å": 8.75, "neighbours": 4, "J_meV": -0.32}, {"pair": "Zr–Zr", "distance_Å": 9.33, "neighbours": 8, "J_meV": -0.04}, {"pair": "Zr–Zr", "distance_Å": 9.79, "neighbours": 8, "J_meV": -0.15}, {"pair": "Zr–Zr", "distance_Å": 11.16, "neighbours": 8, "J_meV": 0.11}]}, "ground_state": {"method": "r²SCAN", "program": "dft", "energy_above_hull_meV_per_atom": 0, "magnetic_order": "ferromagnetic", "kind_of_order_is_decided_in_this_method": false}, "notes_on_the_results": {"notes": ["No d or f shell in it has a moment of over 0.25 μB, so the model takes the atoms with the largest moments for its spins. Such moments needn't act as rigid spins, so its temperatures may be far off.", "In this calculation it is a metal.", "All of one atom's couplings add up to: Zr +1.02 meV. The model fades them out between 12 and 24 Å, and each sum is of the faded ones, though the chief couplings are given whole. Couplings that aren't listed change these sums markedly.", "Cooled in UppASD, the model ends in a spiral or canted state, 0.98 meV per spin below this order. That gain is 65.7% of the cooled state's energy. In that state the Zr–Zr pairs at 6.19 Å that are parallel in this order have a mean cosine of −0.90, and the Zr–Zr pairs at 6.92 Å that are parallel in this order have a mean cosine of −0.20.", "In a classical Monte Carlo (UppASD) the cooled state orders at 6.7 K, against 11 K in mean field. Since that state isn't the collinear order that was calculated, neither of its temperatures is given as a value. Couplings from small turns may not hold so far from the calculated order, so they suggest only that turning some spins would lower it. In one direction its order has next to no stiffness, since its layers or chains are hardly coupled or since couplings cancel, and a lone layer or chain of such spins never quite orders. So the Monte Carlo's figure is only an estimate: the temperature at which the order spreads across the finite sample that was simulated, or across one of its layers. Whether and where the real crystal orders would depend on its anisotropy and on quantum fluctuations, which are left out.", "The response is on a k-mesh of 512 points, with a smearing of 0.1 eV.", "A metal's distant couplings converge slowly. In our test on 142 metals of up to 16 atoms, by the force theorem, a k-mesh 1.5 times as fine, with the couplings faded out by 36 Å, changed the mean-field temperature by a median 1%. It changed those stiffnesses and magnon speeds that we would give as values by a median 3%, and one in ten by over 14%, and it reversed the order's stability against small turns in 9 of the metals.", "The remaining notes are on the crystal's structure and ground state.", "The magnetic order is undecided, since the lowest states are too close to rank with confidence. DFT often gives a metal weak moments that the real one lacks, so this one's may not be real."]}, "run_times": {"this_property": ["r²SCAN single point (6 atoms, 100 k-points, spin-polarised, light settings): 9 s on 4 vCPUs (AMD EPYC).", "r²SCAN single point with exchange couplings (6 atoms, 512 k-points, spin-polarised): 19 min on 8 vCPUs (Intel Xeon).", "UppASD, classical Heisenberg Monte Carlo temperature scan with the model's ground state (2 spins and 732 couplings per cell, supercells of some thousands of spins): 6.6 min on 2 vCPUs (AMD EPYC).", "Together these used 2.8 vCPU-hours."]}}